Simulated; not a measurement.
{"formula": "In3GaP4", "space_group": "P-43m", "property": "second-order optical susceptibility", "method": {"name": "r²SCAN perturbation theory to third order, for the electrons at low frequency with the ions held", "program": "The DFT code, with our own scripts for the figures over directions", "known_error": "In our tests on CdTe, ZnGeP₂, GaAs and ZnO, whose gaps in r²SCAN are under 1.5 eV, the largest entries were 1.2, 1.2, 1.35 and 3.2 times those measured with infrared light (ZnO's by Zu et al., arXiv:2304.14532), and a smaller entry was far rougher."}, "notes": ["The response has local fields but no excitons, and keeps r²SCAN's own gap, which is about 1.2 eV on its k-mesh, though a mesh can miss the band edges.", "d is half of χ⁽²⁾, in Voigt's notation with x, y and z along a, b and c. Symmetry, and Kleinman's at low frequency, gives the entries that aren't listed, and all change sign in the inverted crystal.", "A powder's d is Kurtz and Perry's root mean square over orientations, which ignores phase matching. The largest d is a size, without its sign.", "A direction in square brackets is a lattice vector's.", "The remaining notes are on the crystal's structure and ground state.", "The gap in r²SCAN is typically 20 to 30% too narrow, by our tests."], "structure": {"cell": {"a": 5.792}, "sites": [["In", "3c", 0, 0.5, 0.5], ["Ga", "1a", 0, 0, 0], ["P", "4e", 0.2388, 0.2388, 0.2388]], "relaxed_in": "r²SCAN", "starting_structure": "a calculated one from the Alexandria database"}, "values": {"powder_d_pm_per_V": 56.5, "largest_d_with_pump_and_harmonic_polarised_alike_pm_per_V": 77.2, "light_polarised_for_that_d": "along [111]", "d_pm_per_V": {"d14": 66.8}, "refractive_index": 3.118, "miller_ratio_pm_per_V": 0.085}, "ground_state": {"method": "r²SCAN", "program": "dft", "energy_above_hull_meV_per_atom": 19, "magnetic_order": "none"}, "notes_on_the_results": {"notes": ["Miller's ratio is the powder's d over the cube of the mean linear susceptibility. The run bounds its own numerical error at 0.06 pm/V in an entry of d."]}, "run_times": {"this_property": ["r²SCAN DFPT Raman tensors and χ⁽²⁾ with their ground state (8 atoms, 4×4×4 k-mesh, 9×9×9 k-mesh for the density and further k-points of its own for the field's response): 2.5 min on 16 vCPUs (AMD EPYC)."]}}